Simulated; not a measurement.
{"material": "TiAl(101) on TiSi-ended Ti₅Si₃(10−11) (Mn₅Si₃ structure)", "family": "metal films on silicides and a germanide", "design": {"metal": "TiAl(101)", "substrate": "Ti5Si3(10-11):TiSi"}, "interface": "TiAl(101) on TiSi-ended Ti₅Si₃(10−11) (Mn₅Si₃ structure)", "metal_structure": "L1₀", "model": "A clean film on a clean face, at 0 K. It is strained to a common cell with at least six of its atoms to a layer, and never to a smaller one or a multiple of that, even where the two lattices match, so it usually meets the face at many different sites. The work of adhesion is the work to part them, or twice the metal's surface energy if that is less. The contact angle follows from it by the Young–Dupré equation.", "method": "r²SCAN+rVV10 with PAW at 450 eV, in the DFT code. The learned potential PET-MAD searched for the face's reconstruction and the film's placing, and DFT relaxed the lowest that it found, with the ceramic's lower half held and the film's outer layers rigid. There is no dipole correction. Each material's crystal and surface energy, and an insulator's band edges, were calculated once beforehand, and aren't among this design's timed runs.", "check_against_measurements": {"summary": "No measurement of wetting was found for these crystals, so the values are unchecked. On insulating oxides and halides, the same method's changes were 0.73 J/m² off, against 0.84 for predicting none.", "properties": {}}, "warnings": ["This face's ending names its highest atoms, or an ionic crystal's highest cation, which needn't make up its whole outer plane.", "To fit the cell, the film is strained by over 7% in one direction, far more than a thick film would hold. The work to part is that strained film's, while the metal's surface energy, which sets the contact angle and caps the work of adhesion, is the unstrained one.", "The film is perfectly ordered, and none of its elements is let gather at a face. Its contact angle is only formal."], "caution": "Some of these results are doubtful; see the notes after them.", "work_of_adhesion_J_per_m2": 3.13, "work_to_part_J_per_m2": 3.13, "work_to_part_before_sides_relax_J_per_m2": 3.72, "work_to_part_by_PET_MAD_J_per_m2": 2.72, "given_back_as_sides_relax_J_per_m2": {"film": 0.39, "ceramic": 0.2}, "contact_angle_degrees": 58, "metal_surface_energy_J_per_m2": 2.05, "ceramic_surface_energy_mean_of_both_faces_J_per_m2": 2.6, "first_layer_above_highest_ceramic_atom_angstrom": 1.8, "first_layer_to_nearest_ceramic_atom": {"Al–Ti": {"least_angstrom": 2.56, "mean_angstrom": 2.87, "film_atoms": 9, "film_atoms_near_the_least": 5, "near_means_within_angstrom": 0.35}, "Al–Si": {"least_angstrom": 2.4, "mean_angstrom": 2.87, "film_atoms": 9, "film_atoms_near_the_least": 7, "near_means_within_angstrom": 0.35}, "Ti–Ti": {"least_angstrom": 2.46, "mean_angstrom": 2.81, "film_atoms": 9, "film_atoms_near_the_least": 4, "near_means_within_angstrom": 0.35}, "Ti–Si": {"least_angstrom": 2.47, "mean_angstrom": 2.87, "film_atoms": 9, "film_atoms_near_the_least": 6, "near_means_within_angstrom": 0.35}}, "in_the_top_angstrom_of_a_cell_of_the_bare_face": "3 Ti and 3 Si", "area_angstrom2": 122.1, "film_principal_strains": [0.0677, -0.0823], "angle_as_laid_between_film_shortest_in_plane_bond_and_face_shortest_repeat_degrees": 81.4, "k_mesh": [3, 2, 1], "crystals": ["Ti₅Si₃ is indexed in P63/mcm, with a = 7.432 Å, c = 5.100 Å, as DFT relaxed it. It started from the Crystallography Open Database's entry 1541130, which PET-MAD relaxed first.", "TiAl is indexed in P4/mmm, with a = 2.806 Å, c = 4.057 Å, as DFT relaxed it. It started from the Materials Project's entry mp-1953, which PET-MAD relaxed first."], "structure_relaxed_by_PET_MAD": {"cell_angstrom": [[-5.95, 6.771, 0.0], [-12.077, -6.771, 0.0], [0.0, 0.0, 30.851]], "elements": ["Ti", "Ti", "Ti", "Ti", "Si", "Si", "Ti", "Ti", "Ti", "Ti", "Si", "Si", "Ti", "Ti", "Si", "Si", "Ti", "Ti", "Ti", "Ti", "Si", "Si", "Ti", "Ti", "Ti", "Ti", "Si", "Si", "Ti", "Ti", "Si", "Si", "Ti", "Ti", "Ti", "Ti", "Si", "Si", "Ti", "Ti", "Ti", "Ti", "Si", "Si", "Ti", "Ti", "Si", "Si", "Ti", "Ti", "Ti", "Ti", "Si", "Si", "Ti", "Ti", "Ti", "Ti", "Si", "Si", "Ti", "Ti", "Si", "Si", "Ti", "Ti", "Ti", "Ti", "Si", "Si", "Ti", "Ti", "Ti", "Ti", "Si", "Si", "Ti", "Ti", "Si", "Si", "Ti", "Ti", "Ti", "Ti", "Si", "Si", "Ti", "Ti", "Ti", "Ti", "Si", "Si", "Ti", "Ti", "Si", "Si", "Ti", "Ti", "Ti", "Ti", "Ti", "Ti", "Ti", "Ti", "Ti", "Al", "Al", "Al", "Al", "Al", "Al", "Al", "Al", "Al", "Ti", "Ti", "Ti", "Ti", "Ti", "Ti", "Ti", "Ti", "Ti", "Al", "Al", "Al", "Al", "Al", "Al", "Al", "Al", "Al", "Ti", "Ti", "Ti", "Ti", "Ti", "Ti", "Ti", "Ti", "Ti", "Al", "Al", "Al", "Al", "Al", "Al", "Al", "Al", "Al", "Ti", "Ti", "Ti", "Ti", "Ti", "Ti", "Ti", "Ti", "Ti", "Al", "Al", "Al", "Al", "Al", "Al", "Al", "Al", "Al"], "positions_angstrom": [[-3.651, 2.605, 5.5], [-12.665, 2.605, 5.5], [-10.896, -4.0, 5.7], [-7.832, 2.77, 5.7], [-3.85, 0.12, 5.846], [-12.864, 0.12, 5.846], [-1.268, 0.476, 5.846], [-10.282, 0.476, 5.846], [-5.739, 4.661, 6.399], [-8.802, -2.11, 6.399], [-7.718, 0.254, 6.165], [-16.731, 0.254, 6.165], [-14.76, -1.541, 6.44], [-5.746, -1.541, 6.44], [-13.372, -3.731, 6.533], [-10.308, 3.04, 6.533], [-5.732, 1.572, 7.215], [-14.746, 1.572, 7.215], [-11.75, -1.807, 7.283], [-8.686, 4.964, 7.283], [-4.104, 3.46, 7.873], [-7.168, -3.311, 7.873], [-2.686, 1.252, 7.895], [-11.7, 1.252, 7.895], [-11.771, -4.865, 8.243], [-8.707, 1.906, 8.243], [-9.792, -0.498, 8.226], [-6.728, 6.273, 8.226], [-16.212, -0.82, 8.548], [-7.198, -0.82, 8.548], [-13.636, -0.396, 8.6], [-4.622, -0.396, 8.6], [-6.443, 3.924, 9.23], [-9.506, -2.847, 9.23], [-13.966, -2.857, 9.218], [-10.902, 3.914, 9.218], [-6.73, 1.439, 9.786], [-9.794, -5.332, 9.786], [-4.148, 1.856, 9.914], [-13.162, 1.856, 9.914], [-11.693, -0.834, 10.229], [-2.68, -0.834, 10.229], [-1.565, 1.589, 10.231], [-10.578, 1.589, 10.231], [-17.672, -0.161, 10.554], [-8.658, -0.161, 10.554], [-4.212, 4.385, 10.652], [-7.276, -2.386, 10.652], [-11.701, -3.876, 11.269], [-8.64, 2.927, 11.233], [-14.65, -0.52, 11.232], [-5.63, -0.52, 11.227], [-10.071, -1.99, 11.853], [-7.017, 4.812, 11.868], [-5.637, 2.568, 11.864], [-8.692, -4.23, 11.899], [-14.614, -3.552, 12.22], [-11.562, 3.214, 12.22], [-3.715, 0.82, 12.272], [-12.718, 0.786, 12.259], [-1.114, 0.57, 12.557], [-10.115, 0.539, 12.564], [-7.529, 0.96, 12.633], [-10.596, -5.834, 12.698], [-12.416, -1.55, 13.313], [-3.418, -1.488, 13.339], [-4.745, 5.241, 13.191], [-7.817, -1.524, 13.209], [-12.717, -4.035, 13.935], [-9.62, 2.798, 13.87], [-7.044, 3.204, 13.946], [-10.136, -3.606, 13.955], [-5.646, 0.547, 14.306], [-14.595, 0.484, 14.326], [-4.426, 2.903, 14.11], [-7.52, -3.86, 14.182], [-2.611, 1.072, 14.627], [-11.561, 1.117, 14.56], [-10.158, -1.11, 14.58], [-7.031, 5.732, 14.527], [-14.653, -2.484, 15.162], [-5.572, -2.515, 15.128], [-8.498, 0.766, 15.188], [-11.545, -5.987, 15.515], [-13.004, -0.702, 15.989], [-4.159, -0.534, 16.039], [-11.543, -2.916, 16.076], [-8.526, 4.17, 16.018], [-5.359, 4.621, 16.01], [-8.373, -2.09, 16.095], [-6.706, 2.219, 16.29], [-9.402, -4.447, 16.312], [-4.147, 2.097, 16.52], [-12.759, 1.937, 16.482], [-13.632, -4.443, 16.524], [-10.206, 2.258, 16.446], [-8.383, 1.54, 18.263], [-11.033, 1.922, 18.788], [-13.591, 3.013, 18.502], [-15.612, -1.635, 18.199], [-16.115, 3.846, 18.471], [-18.116, -0.788, 18.456], [-18.859, 4.507, 18.298], [-20.72, 0.103, 18.056], [-11.746, 7.239, 18.008], [-13.912, 5.678, 18.528], [-16.557, 6.391, 17.231], [-13.209, 0.316, 18.521], [-20.911, 2.639, 18.697], [-15.787, 1.053, 18.419], [-17.83, -3.51, 18.43], [-18.239, 1.903, 18.5], [-8.316, 4.214, 18.644], [-11.056, 4.55, 18.044], [-15.325, 5.151, 20.788], [-11.987, -0.816, 20.705], [-14.711, -0.15, 20.705], [-22.652, 2.045, 20.663], [-17.318, 0.622, 20.754], [-7.291, 2.885, 20.74], [-19.937, 1.374, 20.772], [-10.002, 3.59, 20.739], [-12.617, 4.406, 20.701], [-12.922, 7.041, 20.647], [-9.572, 1.003, 20.802], [-12.463, 1.77, 20.88], [-20.288, 4.035, 20.739], [-15.057, 2.5, 20.757], [-17.01, -2.06, 20.697], [-17.661, 3.314, 20.734], [-19.666, -1.231, 20.739], [-10.263, 6.205, 20.459], [-14.494, 6.594, 23.044], [-11.209, 0.575, 23.044], [-13.873, 1.328, 23.044], [-15.916, -3.186, 23.044], [-16.537, 2.08, 23.044], [-18.58, -2.434, 23.044], [-19.201, 2.832, 23.044], [-9.166, 5.089, 23.044], [-11.83, 5.842, 23.044], [-12.141, 8.475, 23.044], [-8.856, 2.456, 23.044], [-11.52, 3.208, 23.044], [-13.562, -1.306, 23.044], [-14.184, 3.961, 23.044], [-16.226, -0.553, 23.044], [-16.848, 4.713, 23.044], [-18.89, 0.199, 23.044], [-21.554, 0.952, 23.044], [-7.884, 1.284, 25.351], [-10.548, 2.036, 25.351], [-13.212, 2.788, 25.351], [-15.254, -1.725, 25.351], [-15.876, 3.541, 25.351], [-17.919, -0.973, 25.351], [-18.54, 4.293, 25.351], [-20.583, -0.221, 25.351], [-11.169, 7.302, 25.351], [-13.523, 5.422, 25.351], [-16.187, 6.174, 25.351], [-12.901, 0.155, 25.351], [-20.894, 2.412, 25.351], [-15.565, 0.908, 25.351], [-17.608, -3.606, 25.351], [-18.229, 1.66, 25.351], [-8.194, 3.917, 25.351], [-10.859, 4.669, 25.351]]}, "structure_relaxed_by_DFT": {"cell_angstrom": [[-5.95, 6.771, 0.0], [-12.077, -6.771, 0.0], [0.0, 0.0, 30.851]], "elements": ["Ti", "Ti", "Ti", "Ti", "Si", "Si", "Ti", "Ti", "Ti", "Ti", "Si", "Si", "Ti", "Ti", "Si", "Si", "Ti", "Ti", "Ti", "Ti", "Si", "Si", "Ti", "Ti", "Ti", "Ti", "Si", "Si", "Ti", "Ti", "Si", "Si", "Ti", "Ti", "Ti", "Ti", "Si", "Si", "Ti", "Ti", "Ti", "Ti", "Si", "Si", "Ti", "Ti", "Si", "Si", "Ti", "Ti", "Ti", "Ti", "Si", "Si", "Ti", "Ti", "Ti", "Ti", "Si", "Si", "Ti", "Ti", "Si", "Si", "Ti", "Ti", "Ti", "Ti", "Si", "Si", "Ti", "Ti", "Ti", "Ti", "Si", "Si", "Ti", "Ti", "Si", "Si", "Ti", "Ti", "Ti", "Ti", "Si", "Si", "Ti", "Ti", "Ti", "Ti", "Si", "Si", "Ti", "Ti", "Si", "Si", "Ti", "Ti", "Ti", "Ti", "Ti", "Ti", "Ti", "Ti", "Ti", "Al", "Al", "Al", "Al", "Al", "Al", "Al", "Al", "Al", "Ti", "Ti", "Ti", "Ti", "Ti", "Ti", "Ti", "Ti", "Ti", "Al", "Al", "Al", "Al", "Al", "Al", "Al", "Al", "Al", "Ti", "Ti", "Ti", "Ti", "Ti", "Ti", "Ti", "Ti", "Ti", "Al", "Al", "Al", "Al", "Al", "Al", "Al", "Al", "Al", "Ti", "Ti", "Ti", "Ti", "Ti", "Ti", "Ti", "Ti", "Ti", "Al", "Al", "Al", "Al", "Al", "Al", "Al", "Al", "Al"], "positions_angstrom": [[-3.651, 2.605, 5.5], [-12.665, 2.605, 5.5], [-10.896, -4.0, 5.7], [-7.832, 2.77, 5.7], [-3.85, 0.12, 5.846], [-12.864, 0.12, 5.846], [-1.268, 0.476, 5.846], [-10.282, 0.476, 5.846], [-5.739, 4.661, 6.399], [-8.802, -2.11, 6.399], [-7.718, 0.254, 6.165], [-16.731, 0.254, 6.165], [-14.76, -1.541, 6.44], [-5.746, -1.541, 6.44], [-13.372, -3.731, 6.533], [-10.308, 3.04, 6.533], [-5.732, 1.572, 7.215], [-14.746, 1.572, 7.215], [-11.75, -1.807, 7.283], [-8.686, 4.964, 7.283], [-4.104, 3.46, 7.873], [-7.168, -3.311, 7.873], [-2.686, 1.252, 7.895], [-11.7, 1.252, 7.895], [-11.771, -4.865, 8.243], [-8.707, 1.906, 8.243], [-9.792, -0.498, 8.226], [-6.728, 6.273, 8.226], [-16.212, -0.82, 8.548], [-7.198, -0.82, 8.548], [-13.636, -0.396, 8.6], [-4.622, -0.396, 8.6], [-6.443, 3.924, 9.23], [-9.506, -2.847, 9.23], [-13.966, -2.857, 9.218], [-10.902, 3.914, 9.218], [-6.73, 1.439, 9.786], [-9.794, -5.332, 9.786], [-4.148, 1.856, 9.914], [-13.162, 1.856, 9.914], [-11.693, -0.834, 10.229], [-2.68, -0.834, 10.229], [-1.565, 1.589, 10.231], [-10.578, 1.589, 10.231], [-17.672, -0.161, 10.554], [-8.658, -0.161, 10.554], [-4.212, 4.385, 10.652], [-7.276, -2.386, 10.652], [-11.689, -3.882, 11.266], [-8.631, 2.917, 11.229], [-14.654, -0.518, 11.206], [-5.623, -0.522, 11.201], [-10.074, -1.987, 11.871], [-7.027, 4.808, 11.875], [-5.629, 2.566, 11.857], [-8.69, -4.233, 11.895], [-14.612, -3.57, 12.216], [-11.57, 3.202, 12.219], [-3.723, 0.814, 12.287], [-12.727, 0.772, 12.247], [-1.115, 0.553, 12.551], [-10.107, 0.55, 12.545], [-7.502, 0.936, 12.61], [-10.597, -5.849, 12.701], [-12.418, -1.569, 13.291], [-3.404, -1.495, 13.364], [-4.743, 5.215, 13.166], [-7.799, -1.544, 13.18], [-12.715, -4.053, 13.932], [-9.642, 2.793, 13.893], [-7.04, 3.174, 13.925], [-10.128, -3.618, 13.943], [-5.631, 0.507, 14.275], [-14.587, 0.462, 14.3], [-4.406, 2.865, 14.092], [-7.516, -3.878, 14.182], [-2.6, 1.013, 14.642], [-11.568, 1.056, 14.522], [-10.134, -1.121, 14.504], [-7.019, 5.701, 14.526], [-14.621, -2.535, 15.15], [-5.595, -2.564, 15.214], [-8.452, 0.756, 15.125], [-11.508, -6.022, 15.468], [-13.072, -0.699, 16.042], [-4.19, -0.561, 16.089], [-11.531, -2.885, 16.037], [-8.525, 4.134, 16.012], [-5.286, 4.603, 15.955], [-8.396, -2.087, 16.067], [-6.674, 2.227, 16.265], [-9.415, -4.427, 16.304], [-4.125, 2.092, 16.511], [-12.785, 1.888, 16.461], [-13.566, -4.506, 16.498], [-10.172, 2.182, 16.344], [-8.343, 1.619, 18.189], [-10.986, 2.088, 18.673], [-13.556, 3.11, 18.449], [-15.574, -1.509, 18.084], [-16.111, 3.964, 18.447], [-18.121, -0.734, 18.355], [-18.876, 4.524, 18.263], [-20.724, 0.198, 18.089], [-11.742, 7.354, 18.059], [-13.898, 5.759, 18.502], [-16.546, 6.432, 17.119], [-13.123, 0.374, 18.545], [-20.925, 2.761, 18.657], [-15.719, 1.157, 18.449], [-17.805, -3.437, 18.396], [-18.203, 1.955, 18.489], [-8.32, 4.285, 18.618], [-11.085, 4.716, 18.124], [-15.273, 5.141, 20.803], [-11.936, -0.808, 20.67], [-14.667, -0.126, 20.69], [-22.628, 2.072, 20.637], [-17.289, 0.634, 20.712], [-7.249, 2.921, 20.701], [-19.904, 1.421, 20.725], [-9.972, 3.604, 20.73], [-12.59, 4.432, 20.672], [-12.89, 7.064, 20.64], [-9.566, 1.006, 20.724], [-12.392, 1.781, 20.814], [-20.239, 4.065, 20.726], [-15.003, 2.514, 20.716], [-16.96, -2.034, 20.62], [-17.609, 3.325, 20.714], [-19.607, -1.196, 20.708], [-10.224, 6.237, 20.443], [-14.441, 6.568, 22.998], [-11.155, 0.549, 22.998], [-13.819, 1.302, 22.998], [-15.862, -3.212, 22.998], [-16.483, 2.054, 22.998], [-18.526, -2.46, 22.998], [-19.148, 2.806, 22.998], [-9.113, 5.063, 22.998], [-11.777, 5.815, 22.998], [-12.088, 8.448, 22.998], [-8.802, 2.43, 22.998], [-11.466, 3.182, 22.998], [-13.508, -1.332, 22.998], [-14.13, 3.934, 22.998], [-16.173, -0.579, 22.998], [-16.794, 4.687, 22.998], [-18.837, 0.173, 22.998], [-21.501, 0.925, 22.998], [-7.83, 1.258, 25.306], [-10.494, 2.01, 25.306], [-13.158, 2.762, 25.306], [-15.201, -1.752, 25.306], [-15.822, 3.515, 25.306], [-17.865, -0.999, 25.306], [-18.486, 4.267, 25.306], [-20.529, -0.247, 25.306], [-11.116, 7.276, 25.306], [-13.469, 5.395, 25.306], [-16.133, 6.148, 25.306], [-12.847, 0.129, 25.306], [-20.84, 2.386, 25.306], [-15.512, 0.881, 25.306], [-17.554, -3.632, 25.306], [-18.176, 1.634, 25.306], [-8.141, 3.891, 25.306], [-10.805, 4.643, 25.306]]}, "notes_on_the_results": {"warnings": ["The first layer has been pulled out of shape. For 1 of its 9 Al, the nearest atom of the film's other layers is 3.82 Å away, against 2.76 Å as it was laid. Parting the film just behind that layer wasn't calculated."]}, "run_times": ["search of a film's placings with PET-MAD (168 atoms): 170 s on 16 vCPUs (AMD EPYC).", "r²SCAN+rVV10 relaxation of a slab, 5 runs (72 to 168 atoms): 38 to 954 s each on 16 vCPUs (AMD EPYC, Intel Xeon)."]}